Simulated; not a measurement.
{"material": "amorphous As₁₀Se₇₆S₁₄", "nominal_atomic_percent": {"As": 10.0, "S": 14.0, "Se": 76.0}, "how_its_cells_were_made": "A learned potential (a NEP) cooled 6 melts of about 100 atoms (starting temperature 1200 K) at 0.7 K/ps, under 0.3 GPa, and another, PET-MAD, annealed them. VASP, in r²SCAN+rVV10 without spin, then relaxed each glass's atoms and volume at 0 K. The melts were cooled under a load, which was chosen to bring six trial glasses near their measured densities. So fast a quench leaves more disorder than a real glass has, and the composition may really crystallise or unmix.", "cell": "Number 6 of 6. One cell's values scatter about the glass's.", "atoms_in_the_cell": {"As": 10, "S": 14, "Se": 76}, "structure": {"method": "A learned potential's quench, last relaxed in r²SCAN+rVV10 by our DFT code.", "cubic_cell_side_angstrom": 14.366, "positions_angstrom": {"As": [[7.49, 5.9, 9.81], [7.65, 13.97, 0.85], [2.56, 8.07, 6.1], [11.34, 13.76, 4.16], [2.7, 1.62, 13.78], [0.41, 11.64, 1.63], [13.68, 7.29, 9.78], [2.74, 9.2, 2.46], [10.92, 5.4, 10.23], [8.64, 9.86, 11.48]], "S": [[5.3, 3.23, 2.41], [6.93, 12.95, 4.79], [7.97, 4.09, 11.2], [10.79, 12.15, 2.58], [11.31, 7.11, 1.14], [10.29, 1.34, 3.52], [11.51, 0.82, 7.53], [5.52, 0.03, 1.54], [0.38, 5.4, 0.22], [0.8, 1.44, 12.55], [5.88, 1.34, 3.09], [5.63, 8.9, 4.35], [8.62, 13.72, 5.64], [1.59, 8.4, 12.1]], "Se": [[11.15, 0.25, 12.15], [7.55, 5.35, 0.21], [0.84, 9.38, 1.0], [4.32, 4.49, 11.54], [9.67, 10.71, 3.86], [1.93, 1.53, 5.74], [12.54, 2.16, 6.14], [11.67, 7.55, 11.1], [4.09, 10.57, 10.64], [2.86, 0.38, 10.31], [12.76, 10.15, 13.22], [2.68, 7.36, 8.42], [7.82, 10.88, 9.42], [6.57, 8.98, 12.44], [4.19, 0.42, 12.24], [1.19, 6.18, 5.56], [1.54, 3.11, 2.81], [4.45, 8.13, 1.08], [2.69, 13.83, 6.6], [7.75, 10.67, 2.5], [13.17, 12.58, 10.44], [2.21, 14.2, 1.04], [7.55, 6.05, 4.63], [8.17, 14.35, 10.02], [6.11, 1.22, 7.2], [10.54, 2.15, 9.03], [0.68, 6.42, 11.61], [0.17, 12.76, 8.56], [13.32, 0.13, 2.99], [13.07, 4.18, 13.77], [9.38, 5.11, 3.56], [13.75, 1.98, 14.22], [3.31, 10.81, 8.45], [12.58, 7.78, 2.77], [12.15, 2.25, 2.67], [7.92, 1.47, 13.71], [7.98, 8.6, 1.4], [13.12, 8.42, 6.06], [8.09, 1.54, 6.02], [0.97, 10.53, 8.37], [3.88, 5.86, 0.89], [3.18, 12.25, 0.07], [8.95, 11.69, 13.01], [5.9, 5.35, 8.04], [0.33, 5.1, 2.39], [11.02, 11.95, 9.62], [1.75, 5.23, 7.79], [6.75, 12.27, 13.74], [11.99, 10.45, 6.43], [3.31, 2.39, 9.16], [11.63, 7.05, 4.9], [6.75, 4.31, 6.14], [12.93, 5.14, 8.93], [6.84, 9.6, 6.1], [6.0, 11.76, 6.41], [0.3, 2.41, 7.16], [3.63, 3.8, 3.73], [11.32, 9.85, 8.69], [9.02, 5.33, 12.72], [2.17, 4.11, 10.34], [4.48, 7.12, 4.97], [4.21, 6.34, 12.87], [2.71, 12.56, 4.61], [13.23, 12.19, 14.24], [0.09, 9.9, 11.51], [10.09, 8.8, 0.34], [4.13, 11.19, 1.93], [1.09, 10.88, 4.79], [8.54, 3.84, 1.74], [13.42, 11.5, 3.71], [12.02, 2.01, 10.85], [6.5, 12.63, 10.15], [5.29, 8.48, 10.57], [6.7, 1.67, 9.45], [9.43, 5.95, 8.41], [10.26, 1.44, 13.96]]}}, "density": {"method": "The volume that VASP's r²SCAN+rVV10 gave after the learned potential's quench.", "known_error": "It was about 4% under the measured density in 32 chalcogenide glasses and films.", "g_per_cm3": 4.03}, "thermal_conductivity": {"method": "Calculated by the harmonic theory of Allen and Feldman, in r²SCAN+rVV10 without spin, by our plane-wave PAW DFT code. That relaxed the cell's atoms again at its volume, to 0.003 eV/Å, and found its force constants by perturbation theory, at 300 eV and Γ. They were interpolated to 4×4×4 wavevectors, with the long-ranged forces of the Born charges. A mode's diffusivity sums its couplings to the others by the heat flux, and we gave that sum's delta function a Gaussian's standard deviation of 0.37 meV, which is four spacings of the lower half of the modes. The modes have Bose–Einstein statistics, and the structure is frozen at every temperature. Anharmonicity, the long free paths of sound waves, any electrons' heat and a film's interfaces are left out.", "known_error": "It usually reads low, and it failed its check on changes. For about 35 chalcogenide glasses and films at room temperature, it gave a median of about 0.75 of the measured value, and 0.6 to 1.15 for eight in ten. Most bulk selenides read about 0.7, as did Ge₂Sb₂Te₅, the best-measured film, while one laboratory's films and two Te-rich glasses mostly read high. It followed the changes among bulk Ge–Ga–Se glasses, but among like tellurides it did worse than assuming none. Other temperatures are unchecked, and many such glasses soften or crystallise below 600 K.", "at_300_k_w_per_m_k": 0.144, "along_x_y_and_z_at_300_k_w_per_m_k": [0.127, 0.134, 0.17], "by_temperature_w_per_m_k": {"100 K": 0.133, "150 K": 0.139, "200 K": 0.142, "250 K": 0.143, "300 K": 0.144, "400 K": 0.144, "500 K": 0.145, "600 K": 0.145}}, "dielectric_response": {"method": "Perturbation theory in r²SCAN+rVV10 by our DFT code, on one shifted k-point, with the ions' part from the harmonic modes at Γ. One soft mode can dominate that part in a cell.", "known_error": "These weren't checked against measurements, and defect levels in a quenched cell's gap can inflate them. In 99 chalcogenide cells the electronic constant was a median 6% above that of a method in VASP, and the static one 9%.", "electronic_dielectric_constant": 7.5, "static_dielectric_constant": 9.22, "mean_born_charges_e": {"As": 1.72, "S": -0.39, "Se": -0.15}}, "run_times": ["r²SCAN+rVV10 relaxation, perturbation theory with a field and Allen–Feldman sums in our DFT code (100 atoms): 1,142 s on 16 vCPUs (AMD EPYC)."]}